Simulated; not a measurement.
{"formula": "Rb2NaMnF6", "space_group": "I4/mmm", "property": "lattice thermal conductivity", "of": {"temperature_K": 300}, "method": {"name": "the phonons' Boltzmann equation with three-phonon, four-phonon and isotope scattering but none by spins, and wave-like tunnelling between branches, on forces from r²SCAN+U", "program": "The DFT code, phono3py 4.13 and FourPhonon 1.3, with our own scripts for the force constants", "known_error": "In our test of r²SCAN near 300 K on 7 crystals with such strongly damped phonons, it was typically a factor of 1.4 from the measured value, and mostly too low. None of those was a metal or a magnet, or held hydrogen."}, "notes": ["The conductivity is a mean over directions, for the perfect lattice as it is at 0 K, whether or not that survives to this temperature.", "The force constants were fitted to the forces in 82 randomly displaced supercells, with Born charges found by perturbation theory with PBEsol+U, on the crystal as relaxed in that, with a U of 3.9 eV on Mn.", "The forces are those of the ferromagnetic state that was calculated, at 0 K. Heat that the spins carry is left out, and so is their scattering of phonons. That scattering would lower the lattice's part, above all where the spins are disordered. In our test at 300 K, MnF₂, MnO and MnTe, and NiO and Fe₂O₃ with a U, came out at 0.7 to 1.4 times their measured conductivities, but Cr₂O₃ at 3.4 times.", "The strongest bonds set the cubic forces' share, which says little of a loosely held atom.", "The carriers' medians are weighted by the heat that each mode carries, and that of the free path needn't be the product of the other two. These medians follow whichever modes still carry the heat, so more scattering can raise them.", "Branches are counted from the lowest at each wavevector.", "The phonons' mesh has 810 wavevectors, and a listed mode's share of the heat is that of all its equivalent wavevectors together. The modes nearest Γ also stand for the longer waves that the mesh misses, so their shares, and those of the lowest frequencies, depend on the mesh. The four-phonon rates are sampled at random, so the lifetime and share of a mode that is scattered mostly that way can be far off.", "Tunnelling between branches is in the conductivity, and is left out of the shares of the heat and of the medians.", "An element's sites are numbered in the order in which the structure lists them.", "The heat capacity and the diffusivity too are the vibrations' alone.", "Wavevectors q are in the reciprocal axes of the conventional cell.", "The remaining notes are on the crystal's structure and ground state.", "In our tests on five chlorides and bromides, the gap in r²SCAN with a U was up to 1.5 eV too narrow. We have tested no fluoride, whose gap may be several eV too narrow.", "r²SCAN+U can choose the wrong magnetic order, or give one to a crystal that really has none."], "caution": "Some of these results are doubtful; see the notes after them.", "values": {"conductivity_W_per_m_K": 1.6, "conductivity_by_axis_W_per_m_K": {"a": 1.6, "b": 1.6, "c": 1.7}, "isotopically_pure_conductivity_W_per_m_K": 1.6, "conductivity_in_100_nm_grains_W_per_m_K": 1.4, "conductivity_by_axis_within_one_100_nm_grain_W_per_m_K": {"a": 1.4, "b": 1.4, "c": 1.5}, "frequency_below_which_heat_is_carried_in_100_nm_grains_cm-1": {"50%": 59, "90%": 245}, "percent_of_heat_by_the_lowest_three_branches_in_100_nm_grains": 73, "lattice_thermal_diffusivity_mm2_per_s": 0.67, "isochoric_heat_capacity_MJ_per_m3_K": 2.45, "heat_carriers": {"median_free_path_nm": 12, "median_speed_km_per_s": 2.3, "median_lifetime_ps": 4.7, "percent_of_heat_capacity_that_carries_half_the_heat": 1.2}, "frequency_below_which_heat_is_carried_cm-1": {"50%": 55, "90%": 234}, "percent_of_heat_by_frequency_cm-1": {"0 to 50": 42, "50 to 100": 39, "100 to 150": 7, "150 to 200": 0, "200 to 250": 4, "250 to 300": 2, "300 to 350": 2, "over 350": 4}, "percent_of_heat_by_branch": {"1": 22, "2": 24, "3": 31, "4": 1, "5": 1, "6": 1, "7 to 30": 20}, "modes_that_carry_the_most_heat": [{"branch": 3, "at": "q = (1/9, 0, 1/5)", "equivalent_wavevectors": 8, "frequency_cm-1": 44, "speed_km_per_s": 4.1, "lifetime_ps": 9.5, "percent_of_heat": 5.2}, {"branch": 3, "at": "q = (1/9, 0, 0)", "equivalent_wavevectors": 4, "frequency_cm-1": 28, "speed_km_per_s": 4.3, "lifetime_ps": 16, "percent_of_heat": 4.7}, {"branch": 3, "at": "q = (1/9, 1/9, 1/5)", "equivalent_wavevectors": 8, "frequency_cm-1": 51, "speed_km_per_s": 3.9, "lifetime_ps": 7.0, "percent_of_heat": 3.0}, {"branch": 3, "at": "q = (0, 0, 1/5)", "equivalent_wavevectors": 2, "frequency_cm-1": 35, "speed_km_per_s": 4.3, "lifetime_ps": 13, "percent_of_heat": 2.5}, {"branch": 2, "at": "q = (1/9, 0, 0)", "equivalent_wavevectors": 4, "frequency_cm-1": 16, "speed_km_per_s": 2.5, "lifetime_ps": 25, "percent_of_heat": 2.5}, {"branch": 3, "at": "q = (2/9, 1/9, 1/5)", "equivalent_wavevectors": 16, "frequency_cm-1": 66, "speed_km_per_s": 3.3, "lifetime_ps": 4.5, "percent_of_heat": 2.4}, {"branch": 3, "at": "q = (1/9, 1/9, 0)", "equivalent_wavevectors": 4, "frequency_cm-1": 39, "speed_km_per_s": 4.1, "lifetime_ps": 7.8, "percent_of_heat": 1.9}, {"branch": 2, "at": "q = (1/9, 0, 1/5)", "equivalent_wavevectors": 8, "frequency_cm-1": 27, "speed_km_per_s": 2.5, "lifetime_ps": 8.8, "percent_of_heat": 1.8}], "heat_capacity_weighted_anharmonic_linewidth_percent_of_frequency": 5.4, "cubic_forces_at_classical_thermal_displacements_percent_of_harmonic": 21, "four_phonon_percent_of_heat_carrying_phonons_scattering": 18, "tunnelling_percent_of_conductivity": 14}, "structure": {"cell": {"a": 5.879, "c": 8.704}, "sites": [["Rb", "4d", 0, 0.5, 0.25], ["Na", "2a", 0, 0, 0], ["Mn", "2b", 0, 0, 0.5], ["F", "4e", 0, 0, 0.2587], ["F", "8h", 0.2747, 0.2747, 0]], "relaxed_in": "r²SCAN+U (U = 1.7 eV on Mn)", "starting_structure": "a measured one from the Crystallography Open Database"}, "ground_state": {"method": "r²SCAN+U", "program": "dft", "energy_above_hull_meV_per_atom": 0, "magnetic_order": "ferromagnetic", "kind_of_order_is_decided_in_this_method": false}, "notes_on_the_results": {"notes": ["The conductivity would be 24% higher without four-phonon scattering, and 1% lower in the relaxation-time approximation.", "Our own correction for the longest sound waves, which phono3py's mesh samples poorly, gives 10% of the conductivity.", "The grains' walls are taken to scatter every phonon. The conductivity in grains includes 0.23 W/(m K) of tunnelling, which was calculated again with the walls' scattering added to the modes' widths. The values by axis within one grain include tunnelling.", "Tunnelling isn't calculated again for the mean values without four-phonon scattering and with one isotope of each element, but is held at 0.23 W/(m K).", "By the fitted force constants, the lowest optical mode at Γ is 82 cm⁻¹, moving the atoms mostly perpendicular to c, with 100% of its kinetic energy on F (100% on F2); and the lowest mode of the waves that double the cell, at q = (1/2, 0, 1/2), is 67 cm⁻¹, with 71% of its kinetic energy on Rb, 18% on F (13% on F2) and 11% on Mn. A mode can be low because its atoms are heavy, so these shares needn't show which atom is held most loosely.", "At 300 K its phonons are strongly damped. Heat then also shifts their frequencies, which is left out, and can change the value by a third or more.", "A separate calculation of its harmonic spectrum, by frozen waves, found no imaginary mode at its own wavevectors.", "The remaining notes are on the crystal's structure and ground state.", "The magnetic order is undecided, since the lowest states are too close to rank with confidence.", "The gap depends on the order: in r²SCAN+U and on the same k-points, another state, with opposed spins and no net moment, has a gap that is 0.16 eV wider."]}, "run_times": {"this_property": ["Drawing of randomly displaced supercells: 1 s on 4 vCPUs (AMD EPYC).", "r²SCAN+U single point, 86 runs (spin-polarised): from 11 s (40 atoms, 9 k-points) to 36 s (50 atoms, 16 k-points) on 16 vCPUs (AMD EPYC), summing to 29 min.", "PBEsol+U single point, 4 runs (10 atoms, 75 k-points, spin-polarised): from 3 s to 9 s on 4 vCPUs, summing to 24 s.", "PBEsol+U search for the lowest filling of the orbitals, 2 runs (10 atoms, 16 k-points, spin-polarised, light settings): 2 to 3 s each on 4 vCPUs (Intel Xeon).", "PBEsol+U relaxation, 2 runs (10 atoms, spin-polarised): 12 s (75 k-points, 7 steps) and 12 s (245 k-points, 2 steps) on 4 vCPUs (Intel Xeon 6975P-C).", "PBEsol+U single point with band energies, 3 runs (10 atoms, 245 k-points, spin-polarised): from 7 s (bands at 17 k-points) to 14 s (bands at 61 k-points) on 4 vCPUs, summing to 32 s.", "PBEsol+U DFPT permittivity and Born charges with their ground state (10 atoms, 5×5×5 k-mesh, further k-points of its own for the field's response, spin-polarised): 17 s on 16 vCPUs (AMD EPYC).", "phono3py and FourPhonon, phonon Boltzmann transport with three-phonon scattering and randomly sampled four-phonon processes, after a fit of force constants to given forces (10 atoms, 810 three-phonon q-points): 2.2 min on 16 vCPUs (AMD EPYC).", "Together these used 8.4 vCPU-hours."]}}